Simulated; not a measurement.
{"formula": "MgMo2O4", "space_group": "Fd-3m", "property": "band gap", "method": {"name": "HSE06, without phonons or spin–orbit coupling", "program": "dft", "known_error": "In our one test on a magnet of a 4d or 5d metal HSE06's gap was about 2 eV wider than the measured one, and in 44 magnetic insulators of 3d metals it missed by 0.7 eV on average."}, "notes": ["Whether the gap is direct is judged in the zone of the magnetic cell, which is twice as large as the crystal's primitive cell and folds its bands.", "Excitations within a partly filled d shell can absorb light far below this gap.", "An atomic sphere holds only a third to three quarters of a 4d or 5d ion's spin.", "The remaining notes are on the crystal's structure and ground state.", "The gap in r²SCAN+U may be too narrow, but a U on Mo or W can also open a gap in a crystal that is really a metal.", "r²SCAN+U can choose the wrong magnetic order, or give one to a crystal that really has none."], "caution": "Some of these results are doubtful; see the notes after them.", "structure": {"origin_choice": 2, "cell": {"a": 8.783}, "sites": [["Mg", "8a", 0.125, 0.125, 0.125], ["Mo", "16d", 0.5, 0.5, 0.5], ["O", "32e", 0.2558, 0.2558, 0.2558]], "relaxed_in": "r²SCAN+U (U = 2.7 eV on Mo)", "starting_structure": "a calculated one from the Materials Project"}, "values": {"band_gap_eV": 2.71, "gap_type": "direct", "least_direct_gap_eV": 2.71, "sizes_of_the_largest_moments_within_atomic_spheres_μB": {"Mo": 1.67}}, "ground_state": {"method": "r²SCAN+U", "program": "dft", "energy_above_hull_meV_per_atom": 0, "band_gap_eV": 3.2, "magnetic_order": "antiferromagnetic"}, "notes_on_the_results": {"notes": ["HSE06 can hold up moments and open a false gap in a compound of a 4d or 5d metal that is really a metal, as many ruthenates and molybdates are.", "The remaining notes are on the crystal's structure and ground state.", "In its magnetic order, a distortion strains the crystal by up to 0.9% and shifts atoms by up to 0.04 Å, which is averaged out in the structure that is given.", "A U works against bonds between atoms of Mo or W, and favours moments in their place: in our tests with r²SCAN, it removed the pairs of MoO₂'s measured structure, and took the real La₂Mo₂O₇ from 9 to 67 meV per atom above the hull. Here such atoms have moments and lie near enough to bond, so those moments, the structure and any gap may be false, and the crystal may seem more stable than it is."]}, "run_times": {"this_property": ["HSE06 single point with band energies (28 atoms, 3×3×3 k-mesh, bands at 3 k-points, spin-polarised): 2.0 min on 16 vCPUs (AMD EPYC).", "PBEsol+U single point (28 atoms, 8 k-points, spin-polarised): 5 s on 4 vCPUs (AMD EPYC).", "HSE06 single point (28 atoms, 3×3×3 k-mesh, spin-polarised): 61 s on 16 vCPUs (AMD EPYC).", "Together these used 49 vCPU-minutes."]}}